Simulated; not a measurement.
{"formula": "Na8TiAs4", "space_group": "Fd-3m", "property": "spin–orbit splittings at the band edges", "method": {"name": "r²SCAN with spin–orbit coupling", "program": "dft", "known_error": "In our tests on 11 semiconductors with no atom heavier than tellurium, r²SCAN's split-off energies were typically 5% under the measured ones (in Carrier and Wei, arXiv:cond-mat/0403409), while its gaps are usually too narrow, and its spin splittings have had only one test against measurement (Sakano et al., arXiv:1205.3005)."}, "notes": ["The bands, and so the gap, were made self-consistent with spin–orbit coupling, with no atom moved.", "The crystal has an inversion, which with time reversal keeps every level twofold, so no band's spins are split.", "Coordinates of k are in the reciprocal axes of the conventional cell.", "The remaining notes are on the crystal's structure and ground state.", "The gap in r²SCAN is typically 20 to 30% too narrow, by our tests."], "structure": {"origin_choice": 2, "cell": {"a": 13.717}, "sites": [["Na", "16c", 0, 0, 0], ["Na", "48f", 0.4039, 0.125, 0.125], ["Ti", "8a", 0.125, 0.125, 0.125], ["As", "32e", 0.23, 0.23, 0.23]], "relaxed_in": "r²SCAN", "starting_structure": "a calculated one from the Materials Project"}, "values": {"r²SCAN_gap_without_the_coupling_eV": 1.58, "r²SCAN_gap_with_the_coupling_eV": 1.54, "valence_top_at": "Γ", "conduction_bottom_at": "near k = (0.67, 0.67, 0)", "valence_split_off_energy_eV": 0.12, "valence_spin_splitting_meV": 0, "valence_spin_splitting_coefficient_α_eV_Å": 0, "conduction_spin_splitting_meV": 0, "conduction_spin_splitting_coefficient_α_eV_Å": 0}, "ground_state": {"method": "r²SCAN", "program": "dft", "energy_above_hull_meV_per_atom": 0, "magnetic_order": "none"}, "notes_on_the_results": {"notes": ["Without the coupling, the valence edge at Γ is a threefold level. With it, the edge there is fourfold, counting spins, and a twofold level lies 121 meV lower, which is the split-off energy.", "Without the coupling, the conduction edge isn't a threefold level that lies clear of the other bands, so it gets no split-off energy."]}, "run_times": {"this_property": ["r²SCAN+SOC single point with band energies (26 atoms, 16 k-points, with a search for the band edges): 11 min on 16 vCPUs (AMD EPYC)."]}}